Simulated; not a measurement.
{"formula": "La2Ag2O2SeS", "space_group": "P4mm", "property": "elastic stiffness", "method": {"name": "r²SCAN, from the stresses under strains of about 1% with the atoms relaxed, at 0 K", "program": "dft", "known_error": "In our tests of r²SCAN on semiconductors and insulators without moments, the bulk modulus was typically 6% from the measured one (167 crystals), and the shear modulus 4%, mostly too high (57)."}, "notes": ["The constants are the independent ones, in Voigt's notation, with x along a and y in the plane of a and b.", "The first three moduli are a polycrystal's, as Hill's means of Reuss's and Voigt's bounds, and they give the sound speeds and the Debye temperature. The hydrostatic bulk modulus is a single crystal's, in the limit of zero pressure. The minimum conductivity is Cahill's estimate of what vibrations alone would carry in the same solid fully disordered, at high temperature, and isn't the crystal's.", "An elastically stable crystal can still have unstable vibrations.", "The remaining notes are on the crystal's structure and ground state.", "r²SCAN puts Cu's and Ag's filled d levels too high, so such a compound's gap is typically 0.6 to 1.1 eV too narrow, and can close."], "structure": {"cell": {"a": 4.099, "c": 9.262}, "sites": [["Ag", "2c", 0.5, 0, 0], ["La", "1a", 0, 0, 0.3545], ["La", "1b", 0.5, 0.5, 0.6179], ["O", "2c", 0.5, 0, 0.4868], ["Se", "1a", 0, 0, 0.7983], ["S", "1b", 0.5, 0.5, 0.1865]], "relaxed_in": "r²SCAN", "starting_structure": "a calculated one from the Open Quantum Materials Database"}, "values": {"bulk_modulus_GPa": 76.7, "shear_modulus_GPa": 37.0, "young_modulus_GPa": 95.7, "poisson_ratio": 0.29, "elastically_stable": true, "elastic_constants_GPa": {"C11": 152, "C12": 53.6, "C13": 52.1, "C33": 91.9, "C44": 31.9, "C66": 47.7}, "density_g_per_cm3": 6.79, "hydrostatic_bulk_modulus_GPa": 74.4, "bulk_modulus_bounds_GPa": [74.4, 79.0], "shear_modulus_bounds_GPa": [35.9, 38.1], "universal_anisotropy_index": 0.37, "bulk_over_shear_modulus": 2.07, "young_moduli_along_x_y_z_GPa": [117, 117, 65.5], "linear_compressibilities_along_x_y_z_per_TPa": [2.96, 2.96, 7.52], "longitudinal_sound_speed_km_per_s": 4.31, "transverse_sound_speed_km_per_s": 2.33, "mean_sound_speed_km_per_s": 2.61, "debye_temperature_K": 288, "minimum_lattice_thermal_conductivity_W_per_m_K": 0.69}, "ground_state": {"method": "r²SCAN", "program": "dft", "energy_above_hull_meV_per_atom": 1, "magnetic_order": "none"}, "run_times": {"this_property": ["r²SCAN relaxation in a fixed cell for the elastic constants, 2 runs (8 atoms, 128 k-points, 4 steps): 15 to 20 s each on 16 vCPUs (AMD EPYC).", "r²SCAN relaxation in a fixed cell for the elastic constants, 3 runs (8 atoms, 128 k-points): from 18 s (2 steps) to 40 s (4 steps) on 4 vCPUs (AMD EPYC), summing to 95 s.", "Together these used 16 vCPU-minutes."]}}